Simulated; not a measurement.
{"material": "perovskite SrTiO₃ with 4 Ba for Sr in 8 formula units, with its cations in a quasi-random order, stress-free", "wanted": "its permittivity, soft modes and gap, as a capacitor's dielectric", "series": ["perovskite SrTiO₃ with n times 1 Ba for Sr, with its cations in a quasi-random order, stress-free: the share changes", "perovskite SrTiO₃ with 4 M for Sr in 8 formula units, with its cations in a quasi-random order, stress-free: M changes", "perovskite SrMO₃ with 4 Ba for Sr in 8 formula units, with its cations in a quasi-random order, stress-free: M changes"], "method": "Plane-wave PAW DFT in VASP 6.6.1 (a patched build, r10), at 0 K and without spin, in a neutral periodic cell, Sr₄Ba₄Ti₈O₂₄. It has a cutoff of 600 eV, mostly the GW potentials, a correction for Pulay stress, and 8 k-points, moved a quarter of a step off Γ. Its cations' order is the one in that cell whose pair correlations are nearest to a random alloy's. The learned potential PET-MAD searched for distortions from 34 shaken starts, and PBEsol relaxed its lowest 2 minima and went on from the lowest. As the cell repeats, its added Ba atoms form an endless network of sites under 4 Å apart. Each functional relaxed the atoms and the lattice itself, and went on downhill wherever a vibration at Γ was unstable, alone or with a strain, whose stiffness was taken from the learned potential. So only distortions with this cell's period were tried. Force constants are by central differences: along all 117 directions in PBEsol, and along the soft and polar ones (17 in r²SCAN+rVV10 and 15 in the LDA) in the others, with PBEsol's between the rest. Optical permittivities and Born charges are by perturbation theory, which VASP doesn't have for meta-GGAs. So each permittivity that is labelled r²SCAN+rVV10 has that functional's structure and forces, but PBEsol's optical part and Born charges on that structure. For fields of 1 MV/cm, the atoms are relaxed at fixed strain under the field's forces on their zero-field Born charges, with the symmetry that the field leaves. Gaps are on a finer mesh through Γ. A hybrid's is for the r²SCAN+rVV10 structure, as PBEsol's gap there plus the hybrid's change from it on a coarse mesh. The dielectric-dependent hybrid is PBE0 with its share of exact exchange set to 1 over PBEsol's mean optical permittivity there.", "definitions": "Permittivities are relative and at fixed strain, for one domain with classical ions at 0 K, and have no part from moving walls, hopping defects or carriers. a, b and c are the conventional axes of the ideal perovskite structure, as this cell deforms them. Where it shears them, values along a, b and c are along the three perpendicular directions that lie nearest to them. A mean is a third of the trace. A numerical range is for every force constant being 0.1 eV/Å² stiffer or softer, and a permittivity is given as over a value where a direction that carries a dipole is too flat to resolve. The permittivity between two fields is the change in electric displacement over the change in field, each applied to the relaxed cell. An axis's soft mode is the lowest transverse vibration that gives at least a tenth of the ions' permittivity along it, or else the one that gives most. Where several give about a tenth, a slight change in the forces can change which that is. A negative frequency is an imaginary one. A polar distortion is one that allows a polarisation which the ions on their ideal sites wouldn't, and may be only a dopant's off-centring. Shifts are from the nearest ideal sites, less the anions' mean shift. Their polarisation has no part from the electrons, and includes that of the atoms that move around a dopant or vacancy, which isn't ferroelectricity. Space groups hold within 0.012 Å, and coordinations are Hoppe's effective ones. A cell's framework is the bonds of the cations on Ti's sites, up to 1.3 times each one's mean length. The cell counts as its phase while it keeps most of the ideal framework's bonds, gains few others, and keeps roughly its shape, so it may be tilted, distorted, or rebuilt around a dopant.", "known_errors": ["Against measurements, where the first method is judged by marks that were set beforehand. In these checks alone, a cell with any polar distortion counts as having a 1/ε of 0, since none of the measured crystals is ferroelectric.", "1/ε of titanates and KTaO₃ at room temperature, in r²SCAN+rVV10, PBEsol and the LDA: 5 values are off by a mean 46%, 61% and 32%, or with signs −43%, −61% and −12% (mark 20%). That misses. Scored again afterwards, with each polar cell's own permittivity: 5 values are off by a mean 36%, 42% and 32%, or with signs −33%, −41% and −12%.", "1/ε of rutile, titanates and BaZrO₃ under 50 K, in r²SCAN+rVV10, PBEsol and the LDA: 6 values are off by a mean 32%, 49% and 31%, or with signs −27%, −49% and −2.7% (mark 20%). That misses.", "1/ε between undoped oxides or their axes, in r²SCAN+rVV10, PBEsol and the LDA: 20 changes are off by 23%, 24% and 26% of their mean size (mark 50%); the sign is right in 20, 20 and 20 of 20 (mark 80%). That passes. Scored again afterwards, with each polar cell's own permittivity: 20 changes are off by 24%, 26% and 26% of their mean size; the sign is right in 20, 19 and 20 of 20.", "1/ε with doping or alloying, in rutile, perovskites and MgO, where Al in rutile has only a sign, in r²SCAN+rVV10, PBEsol and the LDA: 7 changes are off by 132%, 122% and 136% of their mean size (mark 50%); the sign is right in 8, 5 and 7 of 10 (mark 80%). That misses. Scored again afterwards, with each polar cell's own permittivity: 7 changes are off by 62%, 72% and 63% of their mean size; the sign is right in 8, 6 and 7 of 10.", "Whether a crystal, alloy or strained film is ferroelectric when cold, in r²SCAN+rVV10, PBEsol and the LDA: it's right in 17, 15 and 17 of 19 (mark 80%). That passes.", "SrTiO₃'s permittivity between ±1 MV/cm at room temperature, from a fit that is probably extrapolated, and which of two directions in rutile a field lowers more, in r²SCAN+rVV10, PBEsol and the LDA: 1 value is off by 39%, 54% and 17%, or with signs 39%, 54% and 17% (mark 30%); the sign is right in 1, 1 and 1 of 1 (mark 100%). That misses.", "Undoped oxides' soft modes at room temperature, in r²SCAN+rVV10, PBEsol and the LDA: 11 values are off by a mean 17%, 27% and 15%, or with signs −14%, −27% and −9% (mark 15%). That misses.", "Undoped oxides' lattice constants at room temperature, in r²SCAN+rVV10, PBEsol and the LDA: 12 values are off by a mean 0.2%, 0.3% and 1.2%, or with signs −0.2%, −0.3% and −1.2% (mark 0.5%). That passes.", "Undoped oxides' optical permittivity, which for the first method is PBEsol's on its structure, in r²SCAN+rVV10, PBEsol and the LDA: 7 values are off by a mean 15%, 16% and 15%, or with signs 15%, 16% and 15% (mark 10%). That misses.", "Undoped oxides' gaps, mostly optical ones, in HSE06, the dielectric-dependent hybrid, r²SCAN+rVV10, PBEsol and the LDA: 18 values are off by a mean 8%, 6%, 29%, 42% and 40%, or with signs −2.6%, 3.0%, −29%, −42% and −40% (mark 10%); 11 changes are off by 38%, 20%, 38%, 48% and 43% of their mean size (mark 50%); the sign is right in 10, 11, 10, 9 and 10 of 11 (mark 80%). That passes.", "Undoped SrTiO₃ is slightly ferroelectric here in r²SCAN+rVV10 and PBEsol, but not in the LDA, so a change that undoes this can raise its permittivity. The real crystal isn't polar even when cold, because of its ions' quantum motion, which is left out here.", "A ferroelectric cell's permittivity is that of one frozen domain. So a dopant or strain that makes it more polar can lower it here, and yet raise it at room temperature, by bringing the Curie point nearer. No such permittivity has a check against measurements.", "A finer k-mesh moved a soft mode's force constant by up to 0.1 eV/Å² in rutile, anatase and SrTiO₃, which is about 3% of a permittivity of 100, and 30% of one of 1,000. Equivalent axes can differ by as much. Four cases were repeated whole on finer meshes, which moved their gaps by under 1%.", "In the first 63 repeats in Quantum ESPRESSO, with other potentials, PBEsol's 1/ε differed by a median 3%. Soft crystals differed more: KTaO₃'s permittivity was about 330 here and 2,500 there, and BaO's 109 and 75.", "A doped cell is one arrangement, and not an average over them. So the arrangement, and the cell's shape, can decide the sign of a change, and of a trend with the share.", "The learned potential slightly favours polar forms. Of the first 135 cells that were searched again from another seed, two ended lower, by 1 and 4 meV per formula unit. "], "doubts": ["Some of these results are doubtful; see the notes after them."], "static_permittivity_along_a_b_c": {"r²SCAN+rVV10": [120, 120, 90.5], "PBEsol": [127, 127, 93.7], "LDA": [358, 358, 181]}, "mean_static_permittivity": {"r²SCAN+rVV10": 110, "PBEsol": 116, "LDA": 299}, "principal_static_permittivities": {"r²SCAN+rVV10": [59.8, 125, 146], "PBEsol": [63.4, 131, 154], "LDA": [134, 337, 426]}, "optical_permittivity_along_a_b_c": {"PBEsol on the r²SCAN+rVV10 structure": [6.14, 6.14, 6.09], "PBEsol": [6.15, 6.15, 6.08], "LDA": [6.4, 6.4, 6.32]}, "along b (the most polarisable axis in PBEsol)": {"static_permittivity's_numerical_range": {"r²SCAN+rVV10": [114, 126], "PBEsol": [121, 134], "LDA": [314, 418]}, "permittivity_between_fields_of_±1_MV_per_cm": {"r²SCAN+rVV10": 260, "PBEsol": 266, "LDA": 239}, "polarisation_gained_in_each_field_uC_per_cm2": {"r²SCAN+rVV10": [38.82, 7.06], "PBEsol": [39.57, 7.33], "LDA": [30.82, 11.35]}, "energy_stored_in_each_field_J_per_cm3": {"r²SCAN+rVV10": [4.41, 3.15], "PBEsol": [4.51, 3.21], "LDA": [3.88, 4.38]}}, "soft_mode_along_a_b_c_per_cm": {"r²SCAN+rVV10": [137, 137, 145], "PBEsol": [92, 92, 91], "LDA": [73, 73, 78]}, "its_share_of_the_ions'_permittivity": {"r²SCAN+rVV10": [0.37, 0.37, 0.37], "PBEsol": [0.11, 0.11, 0.15], "LDA": [0.52, 0.52, 0.4]}, "the_cell's_lowest_and_highest_optical_vibration_per_cm": {"PBEsol": [91, 798]}, "gap_eV": {"r²SCAN+rVV10": 2.49, "PBEsol": 2.1, "LDA": 1.92, "HSE06": 3.6, "dielectric-dependent hybrid": 3.56}, "dielectric-dependent_hybrid's_share_of_exact_exchange": 0.163, "space_group": {"r²SCAN+rVV10": "Cc, with a polar distortion", "PBEsol": "Cc, with a polar distortion", "LDA": "Cc, with a polar distortion"}, "a_b_c_A": {"r²SCAN+rVV10": [3.947, 3.947, 3.957], "PBEsol": [3.937, 3.937, 3.948], "LDA": [3.898, 3.898, 3.907]}, "angles_deg": {"r²SCAN+rVV10": [89.9, 89.9, 89.9], "PBEsol": [89.9, 89.9, 89.9], "LDA": [90.0, 90.0, 90.0]}, "volume_per_formula_unit_A3": {"r²SCAN+rVV10": 61.64, "PBEsol": 61.21, "LDA": 59.37}, "mean_polar_shift_of_Ti_along_a_b_c_A": {"r²SCAN+rVV10": [-0.071, -0.071, -0.085], "PBEsol": [-0.071, -0.071, -0.087], "LDA": [-0.041, -0.041, -0.062]}, "polarisation_of_the_ions'_shifts_by_formal_charges_uC_per_cm2": {"r²SCAN+rVV10": 18.1, "PBEsol": 18.9, "LDA": 12.4}, "mean_angle_at_the_anions_that_join_octahedra_deg": {"r²SCAN+rVV10": 174.0, "PBEsol": 173.8, "LDA": 175.9}, "what_explains_them_in_r²SCAN+rVV10": {"by_element": {"Sr": {"mean_bond_A": 2.763, "shortest_bond_A": 2.681, "coordination": 11.8, "largest_shift_A": 0.11, "mean_PBEsol_born_charge_along_a_b_c_e": [2.58, 2.58, 2.59]}, "Ba": {"mean_bond_A": 2.814, "shortest_bond_A": 2.742, "coordination": 11.9, "largest_shift_A": 0.07, "mean_PBEsol_born_charge_along_a_b_c_e": [2.76, 2.76, 2.79]}, "Ti": {"mean_bond_A": 1.955, "shortest_bond_A": 1.882, "coordination": 5.6, "largest_shift_A": 0.15, "mean_PBEsol_born_charge_along_a_b_c_e": [6.74, 6.74, 6.61]}, "O": {"largest_shift_A": 0.06, "mean_PBEsol_born_charge_along_a_b_c_e": [-3.14, -3.14, -3.1]}}, "framework's_bonds": {"ideal": 48, "lost": 0, "new": 0}, "valence_edge": {"over_the_mean_potential_at_the_oxygen_cores_eV": 122.14, "elements'_shares": {"O": 0.99}}, "conduction_edge": {"over_the_mean_potential_at_the_oxygen_cores_eV": 124.64, "elements'_shares": {"Ti": 0.92, "O": 0.06}}}, "changes": {"from": "perovskite SrTiO₃, stress-free", "1000 over the mean static permittivity": {"r²SCAN+rVV10": 7.6, "PBEsol": 5.5, "LDA": 1.8, "methods_agree_on_the_sign": "yes"}, "the permittivity between fields of ±1 MV/cm along the most polarisable axis": {"r²SCAN+rVV10": 21.0, "PBEsol": -1.0, "LDA": 44.0, "methods_agree_on_the_sign": "too close to tell"}, "the gap, in eV": {"r²SCAN+rVV10": 0.11, "PBEsol": -0.02, "LDA": -0.06, "HSE06": 0.11, "dielectric-dependent hybrid": 0.14, "methods_agree_on_the_sign": "no"}}, "r²SCAN+rVV10_structure": {"cell_A": [[7.894, 0.006, 0.007], [0.006, 7.894, 0.007], [0.007, 0.007, 7.914]], "fractional_positions": {"Sr": "0.9966 0.9964 0.9952; 0.9964 0.9966 0.4952; 0.9963 0.4956 0.4947; 0.4956 0.9963 0.9947", "Ba": "0.9983 0.4981 0.9980; 0.4981 0.9983 0.4980; 0.4979 0.4981 0.9977; 0.4981 0.4979 0.4977", "Ti": "0.2418 0.2413 0.2432; 0.2413 0.2418 0.7432; 0.2413 0.7469 0.2432; 0.2410 0.7466 0.7425; 0.7466 0.2410 0.2425; 0.7469 0.2413 0.7432; 0.7461 0.7469 0.2425; 0.7469 0.7461 0.7425", "O": "0.2502 0.2461 0.0047; 0.0032 0.2503 0.2558; 0.2478 0.0032 0.2521; 0.2461 0.2502 0.5047; 0.0032 0.2478 0.7521; 0.2503 0.0032 0.7558; 0.2505 0.7585 0.0047; 0.0032 0.7562 0.2542; 0.2480 0.5045 0.2546; 0.2455 0.7548 0.5045; 0.0031 0.7586 0.7532; 0.2477 0.5044 0.7502; 0.7548 0.2455 0.0045; 0.5044 0.2477 0.2502; 0.7586 0.0031 0.2532; 0.7585 0.2505 0.5047; 0.5045 0.2480 0.7546; 0.7562 0.0032 0.7542; 0.7542 0.7590 0.0046; 0.5044 0.7564 0.2498; 0.7560 0.5046 0.2546; 0.7590 0.7542 0.5046; 0.5046 0.7560 0.7546; 0.7564 0.5044 0.7498"}}, "notes_on_the_results": {"doubts": ["The functionals differ more than twofold on the static permittivity along b (the most polarisable axis in PBEsol).", "In r²SCAN+rVV10, PBEsol and the LDA a field of 1 MV/cm seems to switch the cell to another polarisation or form, which may even lie slightly lower, so the permittivity between the fields includes that jump, and may not be reversible.", "In r²SCAN+rVV10, PBEsol and the LDA the cell is polar, so its permittivity may be a frozen ferroelectric's, and far from that at room temperature."]}, "run_times": ["a search with the learned potential PET-MAD, 3 runs (20 to 40 atoms): 81 to 214 s each on 16 vCPUs (AMD EPYC).", "PBEsol relaxation in VASP, 3 runs (40 atoms): 302 to 583 s each on 32 vCPUs (AMD EPYC, Intel Xeon).", "PBEsol forces on displaced atoms in VASP, 7 runs (40 atoms): 1,322 to 3,029 s each on 32 vCPUs (AMD EPYC, Intel Xeon).", "r²SCAN+rVV10 relaxation in VASP (40 atoms): 1,795 s on 32 vCPUs (AMD EPYC).", "PBEsol permittivity and Born charges by perturbation theory in VASP, 2 runs (40 atoms): 3,088 to 9,517 s each on 32 vCPUs (AMD EPYC).", "r²SCAN+rVV10 forces on displaced atoms in VASP, 6 runs (40 atoms): 866 to 2,103 s each on 32 vCPUs (AMD EPYC, Intel Xeon).", "r²SCAN+rVV10 relaxation under constant forces in VASP, 6 runs (40 atoms): 862 to 1,934 s each on 32 vCPUs (AMD EPYC).", "r²SCAN+rVV10 levels on a fine mesh in VASP (40 atoms): 857 s on 32 vCPUs (AMD EPYC).", "PBEsol relaxation under constant forces in VASP, 2 runs (40 atoms): 456 to 803 s each on 32 vCPUs (AMD EPYC, Intel Xeon).", "PBEsol levels on a fine mesh in VASP, 2 runs (40 atoms): 767 to 799 s each on 32 vCPUs (AMD EPYC).", "LDA relaxation in VASP (40 atoms): 1,263 s on 32 vCPUs (AMD EPYC).", "LDA forces on displaced atoms in VASP (40 atoms): 1,559 s on 32 vCPUs (AMD EPYC).", "LDA permittivity and Born charges by perturbation theory in VASP (40 atoms): 1,951 s on 32 vCPUs (AMD EPYC).", "LDA relaxation under constant forces in VASP, 3 runs (40 atoms): 560 to 1,318 s each on 32 vCPUs (AMD EPYC).", "LDA levels on a fine mesh in VASP (40 atoms): 481 s on 32 vCPUs (AMD EPYC).", "HSE06 single point in VASP, 3 runs (20 to 40 atoms): 371 to 1,216 s each on 32 vCPUs (AMD EPYC).", "dielectric-dependent hybrid single point in VASP (40 atoms): 1,030 s on 32 vCPUs (Intel Xeon).", "PBEsol relaxation in VASP, 6 runs (20 atoms): 125 to 316 s each on 16 vCPUs (AMD EPYC, Intel Xeon).", "PBEsol forces on displaced atoms in VASP, 4 runs (20 atoms): 767 to 1,289 s each on 16 vCPUs (AMD EPYC).", "r²SCAN+rVV10 relaxation in VASP, 3 runs (20 atoms): 293 to 1,237 s each on 16 vCPUs (AMD EPYC).", "PBEsol permittivity and Born charges by perturbation theory in VASP, 2 runs (20 atoms): 1,120 to 1,308 s each on 16 vCPUs (AMD EPYC, Intel Xeon).", "r²SCAN+rVV10 forces on displaced atoms in VASP, 5 runs (20 atoms): 593 to 859 s each on 16 vCPUs (AMD EPYC).", "LDA relaxation in VASP, 2 runs (20 atoms): 174 to 856 s each on 16 vCPUs (AMD EPYC, Intel Xeon).", "LDA forces on displaced atoms in VASP, 3 runs (20 atoms): 135 to 547 s each on 16 vCPUs (AMD EPYC).", "PBEsol levels on a fine mesh in VASP, 2 runs (20 atoms): 176 to 291 s each on 16 vCPUs (AMD EPYC)."]}